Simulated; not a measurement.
{"property": "XPS core-level shifts at a defect", "host": "monoclinic ZrO₂", "formula": "ZrO2", "space_group": "P2_1/c", "defect": "C on a site of O next to Cl on a site of O", "symbol": "C_O–Cl_O(+3)", "charge": 3, "series": ["Core-level shifts of Cl in monoclinic ZrO₂", "Core-level shifts of C in monoclinic ZrO₂", "Core-level shifts of the host's atoms around a guest on a site of O next to Cl on a site of O in monoclinic ZrO₂"], "method": "Every value is calculated by DFT, and not measured, in the plane-wave PAW program VASP 6.6.1. The cell has 144 sites, on a lattice from r²SCAN in our DFT code, with one mean-value k-point, a cutoff of 410 eV and the PAW files C, Cl_GW, O and Zr_sv. The start is the lowest state of this charge in an earlier search of many sites, shapes and spins, in r²SCAN and HSE06. Its relaxation is in the meta-GGA r²SCAN, as a closed shell. That state's bonds, charges and core levels are used to choose at most three atoms, within 5.5 Å of the defect. On that structure, r²SCAN, the screened hybrid HSE06 and the GGA PBEsol give each one's binding energy as the difference of two total energies (ΔSCF), without and with a whole core hole. Its electron leaves the cell, the valence electrons relax, and the atoms and the other core electrons are held. The hole has no spin, and there is no spin–orbit coupling. Such an energy holds a constant of the PAW file, so only its shift is given, from a reference in the same supercell. Our own code aligns each cell with the perfect one by its far atoms' core levels, and takes out the potential of a charged defect's images, as Kumagai and Oba's point charges (Phys. Rev. B 89, 195205) in the crystal's calculated static permittivity. Bader charges are from critic2, with the smooth valence density summed in the whole density's basins, so they can differ from all-electron ones. The warm-ups start from neutral atoms' density, which in a charged cell draws a harmless warning from VASP's mixer (BRMIX).", "definitions": "A positive shift is to a higher binding energy. It's that between two peaks of one sample, with one Fermi level, in the limit of few defects. A defect that moves the Fermi level also moves all the peaks together, which isn't counted. A charged defect's own potential is counted, with no screening by free carriers or by a nearby defect of the other sign. The initial-state part is from the Kohn–Sham core level in the ground state, and the screening part is the rest, which is negative where the electrons screen the hole better than at the reference. The final state is the one that an SCF with a closed shell reached, and there are no satellites, widths or intensities. Few atoms lie beside a dilute defect, so a shift doesn't show that its peak could be seen. A small v is a vacancy.", "lab_check": "This method missed its lab check, whose mark was a mean miss of 25%. On 36 shifts of a host's atom with one or two known bonds changed, r²SCAN's mean miss was 0.63 eV, or 56% of the measured shifts' mean size (59% in HSE06 and 52% in PBEsol). Of the 34 that were measured at 0.3 eV or more, it gave 33 the right sign and 1 almost no shift, but it gave the smaller shift of Si–H in silicon the wrong sign. All are lines of O, C, Si, Ge or As, so no metal's line was checked, and none was measured at a lone defect in a bulk crystal. They are of the same bond at a surface, at an interface or in a film, where its strain, screening and charge differ. Our shift was too large in 13 of the 14 where our defect was charged (mostly O–H), and too small in 15 of the 22 where it was neutral. On 6 shifts between two forms of a guest, mostly in heavily doped or implanted samples, r²SCAN's mean miss was 2.55 eV (89%), with every sign right. Most of that miss is from two shifts in SiO₂ between forms of opposite charge, which it made about 2.5 times too large.", "known_error": "In our tests in r²SCAN, a cell about twice as large moved 35 shifts at 16 charged defects by a mean 0.02 eV (1.5% of their mean size) and at most 0.08, and 12 shifts at 6 neutral ones by a mean 0.04 eV (6%) and at most 0.15, at a deep defect in silicon. A cutoff of 600 eV with harder PAW files for the light elements moved 20 shifts by a mean 0.01 eV (0.7%). Like atoms' core levels in the perfect cells differ by up to 0.04 eV, and mostly by under 0.01, so a shift of under 0.1 eV means little. Searching 61 defects again, with three times the random moves, found a lower state at 7 of their 183 stable charges (4%).", "notes": ["A list of an atom's neighbours stops at twelve or fourteen, and may skip mere contacts, so more atoms can lie within its range of lengths."], "lines": [{"line": "Cl 2p", "atom": "Cl1", "which": "the defect's own Cl", "neighbours_in_r²SCAN": "6 Zr at 2.45 to 3.30 Å and 8 O at 2.74 to 3.09 Å", "Bader_charge_in_r²SCAN_e": -0.72, "against": "the line of Cl_O(+1) in the same crystal", "shift_eV": {"r²SCAN": 0.41, "HSE06": 0.41, "PBEsol": 0.38}, "agreement_between_methods": "The three methods agree on the sign. They span 0.03 eV, or 7% of their mean size.", "parts_in_r²SCAN_eV": {"initial_state": 0.48, "screening": -0.07}, "alignment_and_images_included_in_r²SCAN_eV": 0.32, "reference_sites_in_r²SCAN": [{"neighbours": "5 Zr at 2.43 to 3.29 Å and 9 O at 2.64 to 3.04 Å", "Bader_charge_e": -0.68}]}, {"line": "C 1s", "atom": "C2", "which": "the defect's own C", "neighbours_in_r²SCAN": "2 O at 1.44 to 1.53 Å and 5 Zr at 2.44 to 2.83 Å", "Bader_charge_in_r²SCAN_e": 0.04, "against": "the line of C_i(+4) in the same crystal", "note": "With the hole in the reference the lowest empty level lies only 0.03 eV in r²SCAN and 0.03 eV in PBEsol above the highest filled one, at this k-point. So some charge may have fallen towards that hole, or another final state may lie close by, and this shift is less sure.", "shift_eV": {"r²SCAN": -6.11, "HSE06": -6.44, "PBEsol": -5.42}, "agreement_between_methods": "The three methods agree on the sign. They span 1.02 eV, or 17% of their mean size.", "parts_in_r²SCAN_eV": {"initial_state": -4.72, "screening": -1.39}, "alignment_and_images_included_in_r²SCAN_eV": -0.17, "reference_sites_in_r²SCAN": [{"neighbours": "3 O at 1.28 to 1.29 Å and 3 Zr at 2.48 to 2.87 Å", "Bader_charge_e": 2.27}]}, {"line": "Zr 3d", "atom": "Zr6", "which": "the Zr whose bonds the defect changes most, or one of several such, which is on or near a site of its own, 2.2 Å from the nearest part of the defect", "neighbours_in_r²SCAN": "5 O at 2.04 to 2.21 Å, 1 Cl at 2.45 Å and 1 C at 2.52 Å", "Bader_charge_in_r²SCAN_e": 2.53, "against": "the line of Zr in the perfect crystal", "shift_eV": {"r²SCAN": 0.16, "HSE06": 0.18, "PBEsol": 0.15}, "agreement_between_methods": "The three methods agree on the sign. They span 0.03 eV, or 18% of their mean size.", "parts_in_r²SCAN_eV": {"initial_state": 0.55, "screening": -0.39}, "alignment_and_images_included_in_r²SCAN_eV": 0.54, "reference_sites_in_r²SCAN": [{"neighbours": "7 O at 2.05 to 2.27 Å", "Bader_charge_e": 2.66}]}], "structure_in_r²SCAN": {"shape": "One Cl lies 0.95 Å from a 3-fold site of O, with 4 Zr at 2.45 to 3.03 Å and 8 O at 2.74 to 3.09 Å. One C lies between the sites, with 2 O at 1.44 to 1.53 Å and 5 Zr at 2.44 to 2.83 Å. A 3-fold site of O is empty, 2.17 Å from the Cl and 1.33 Å from the C. Those two atoms are 3.40 Å apart. The empty site of O is of kind 2 of 2, which has 3 Zr at 2.05 to 2.16 Å in the perfect crystal. The site of O that holds Cl is of kind 2 of 2, which has 3 Zr at 2.05 to 2.16 Å in the perfect crystal.", "largest_force_eV_per_Å": 0.03, "triplet_above_the_closed_shell_at_this_structure_and_k_point_eV": 2.34, "nearest_and_most_shifted_atoms": {"columns": "atom, x, y and z (Å from the defect's middle), Bader charge (e), and initial-state shift (eV; C 1s, Cl 2p, O 1s and Zr 3d) from its own site in the perfect crystal, or for one of the defect's own atoms from its reference", "rows": ["Cl1 0.756 1.687 0.079 -0.72 +0.48", "C2 -0.753 -1.362 0.137 +0.04 -4.72", "O3 0.120 -2.301 0.794 -1.26 +2.09", "O4 -1.578 -2.324 -0.720 -1.23 +1.96", "Zr5 1.850 -1.381 -0.013 +2.59 +0.78", "Zr6 -1.542 0.992 0.543 +2.53 +0.55", "Zr7 -0.728 -0.987 -2.273 +2.56 +0.28", "O8 -2.339 0.096 -1.183 -1.33 +0.68", "Zr9 1.868 3.986 -0.046 +2.62 +0.58", "O10 1.014 -2.033 -1.855 -1.31 +0.63", "O11 -2.365 -2.580 1.789 -1.34 +0.31", "Zr12 -3.452 -1.472 0.143 +2.62 +0.30", "O13 -0.449 0.509 2.318 -1.30 +0.67", "Zr14 1.323 1.553 2.757 +2.64 +0.75", "O15 1.127 3.367 -2.056 -1.29 +0.31", "O16 2.437 0.020 1.497 -1.35 +0.53", "O17 2.697 -2.517 1.644 -1.35 +0.72", "O18 2.866 5.403 -1.163 -1.33 +0.67"]}, "references": {"C_i(+4)": "One C lies between the sites, with 3 O at 1.28 to 1.29 Å and 3 Zr at 2.48 to 2.87 Å.", "Cl_O(+1)": "One Cl lies 0.68 Å from a 3-fold site of O, with 3 Zr at 2.43 to 2.63 Å and 9 O at 2.64 to 3.04 Å. The site of O that holds Cl is of kind 2 of 2, which has 3 Zr at 2.05 to 2.16 Å in the perfect crystal."}, "primitive_cell_Å": ["5.1534 0.0000 -0.0098", "0.0000 5.2249 0.0000", "-0.8617 0.0000 5.2606"], "supercell_matrix": [[-1, -2, -1], [1, -2, 1], [-2, 1, 1]], "nearest_image_Å": 12.5}, "run_times": ["r²SCAN relaxation in VASP, with core levels and a triplet's single point, 3 runs (144 to 145 atoms): 816 to 2,804 s each on 16 vCPUs (AMD EPYC, Intel Xeon).", "r²SCAN relaxation of the perfect cell in VASP, with core levels and Bader charges (144 atoms): 405 s on 16 vCPUs (AMD EPYC).", "r²SCAN single point in VASP, and its Bader charges in critic2, 4 runs (144 to 145 atoms): 312 to 359 s each on 16 vCPUs (AMD EPYC, Intel Xeon).", "r²SCAN single points without a core hole and with each, in VASP, from a semilocal warm-up, 5 runs (144 to 145 atoms): 319 to 807 s each on 16 vCPUs (AMD EPYC, Intel Xeon).", "HSE06 single point without a core hole, in VASP, from a semilocal warm-up, 4 runs (144 to 145 atoms): 642 to 1,571 s each on 16 vCPUs (AMD EPYC, Intel Xeon).", "HSE06 single point with a core hole, in VASP, from a semilocal warm-up, 8 runs (144 to 145 atoms): 1,044 to 1,860 s each on 16 vCPUs (AMD EPYC).", "PBEsol single points without a core hole and with each, in VASP, from a semilocal warm-up, 5 runs (144 to 145 atoms): 167 to 680 s each on 16 vCPUs (AMD EPYC).", "PBEsol single point without a core hole, in VASP, from a semilocal warm-up (144 atoms): 140 s on 16 vCPUs (AMD EPYC)."]}